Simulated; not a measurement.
{"formula": "Ti2Cu2In", "space_group": "P4/mbm", "property": "altermagnetism and spin splitting", "method": {"name": "r²SCAN", "program": "dft", "known_error": "Its classing of a given order agreed with a second analysis for all 137 antiferromagnets in our tests, so it is as sure as the calculated order and structure."}, "notes": ["The remaining notes are on the crystal's structure and ground state.", "r²SCAN can give a metal moments that are too large, or that the real one lacks, and can choose the wrong order."], "caution": "Some of these results are doubtful; see the notes after them.", "structure": {"cell": {"a": 7.007, "c": 3.175}, "sites": [["Ti", "4g", 0.1665, 0.6665, 0], ["Cu", "4h", 0.3751, 0.8751, 0.5], ["In", "2b", 0, 0, 0.5]], "relaxed_in": "r²SCAN", "starting_structure": "a calculated one from the Alexandria database"}, "values": {"is_altermagnet": false, "largest_spin_moment_within_a_sphere_μB": 0.47, "best_other_order_less_best_altermagnet_meV_per_magnetic_atom": -3.6}, "ground_state": {"method": "r²SCAN", "program": "dft", "energy_above_hull_meV_per_atom": 34, "magnetic_order": "antiferromagnetic"}, "notes_on_the_results": {"notes": ["In the calculated order, spins are parallel out to 3.30 Å, and opposed in half of the Ti–Ti pairs at 3.69 Å and in none at 4.58 Å. The real crystal's pattern can be another.", "It isn't an altermagnet, since a translation takes one spin's atoms to the other's, which makes the two spins' bands the same at every k-point. Of the orders that were searched, the best altermagnet lies within 4 meV per Ti of it, which is too close to rank. That compares the best order of each sort on the structure and k-points of the search's rougher runs, and so leaves out what each gains by relaxing.", "The remaining notes are on the crystal's structure and ground state.", "The crystal lies 34 meV per atom above another structure of this formula, one built by analogy with a form of Zr₂Cu₂In, in space group P4_2/mnm."]}}